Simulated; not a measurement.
{"formula": "Cu2CdSnTe3S", "space_group": "Cm", "property": "point defect", "of": {"defect": "Cd vacancy"}, "method": {"name": "r²SCAN+rVV10 supercell at one k-point, searched from several starting structures in PBEsol, corrected for its size, and set against HSE06's band edges", "program": "VASP 6.6.1, with our DFT code for the band edges and the permittivity, and pydefect 0.10.1 for the correction"}, "notes": ["At a charge of 0 or above, the vacancy's holes can bond the anions around it in many ways. So further starting structures brought those anions together, or moved one towards the empty site. The most promising new structures, if any, were also relaxed in r²SCAN+rVV10, and count where it finds them clearly lower. A still lower one isn't ruled out.", "Only the nearest neighbours are listed, so longer bonds may be left out.", "The remaining notes are on the crystal's structure and ground state.", "The ground state's two gaps alone don't show whether spin–orbit coupling has inverted the bands.", "r²SCAN+rVV10 puts Cu's and Ag's filled d levels too high, so such a compound's gap is typically 0.6 to 1.1 eV too narrow, and can close."], "caution": "Some of these results are doubtful; see the notes after them.", "values": {"host_band_gap_eV": 0.73, "stable_charges": [0, -1, -2], "transition_levels": [{"charges": "0/-1", "above_valence_band_eV": 0.03, "below_conduction_band_eV": 0.69, "kind": "shallow acceptor"}, {"charges": "-1/-2", "above_valence_band_eV": 0.13, "below_conduction_band_eV": 0.6, "kind": "shallow acceptor"}], "formation_energy_with_fermi_level_at_valence_band_top_eV": {"0": 1.47, "-1": 1.5, "-2": 1.64}, "formation_energy_with_fermi_level_in_mid_gap_eV": 0.91, "growth_for_these_energies": {"favours_the_defect": "most", "chemical_potentials_from_elements_at_0_K_eV": {"Cd": -0.96}, "in_equilibrium_with": ["the phases into which the crystal would decompose, in its place", "solid CdTe from the Materials Project", "solid SnTe from the Materials Project", "solid Sn₄Te₅ (structure by analogy)"]}, "opposite_growth": {"chemical_potentials_from_elements_at_0_K_eV": {"Cd": -0.81}, "in_equilibrium_with": ["the phases into which the crystal would decompose, in its place", "elemental Cu", "solid CdTe from the Materials Project", "solid SnTe from the Materials Project", "solid Cu₅Sn₂Te₇ from the Materials Project"], "adds_to_formation_energy_eV": 0.15}}, "structure": {"cell": {"a": 8.544, "b": 8.569, "c": 7.3, "beta": 125.2}, "sites": [["Cu", "4b", 0, 0.2241, 0], ["Cd", "2a", 0.4687, 0, 0.4588], ["Sn", "2a", 0.0053, 0, 0.4693], ["Te", "2a", 0.6062, 0, 0.1873], ["Te", "4b", 0.1336, 0.25, 0.763], ["S", "2a", 0.101, 0, 0.2046]], "relaxed_in": "r²SCAN+rVV10", "starting_structure": "a calculated one from the Open Quantum Materials Database"}, "ground_state": {"method": "r²SCAN+rVV10", "program": "our DFT code", "energy_above_hull_meV_per_atom": 32, "magnetic_order": "none"}, "notes_on_the_results": {"notes": ["Charges from +2 to −2 were calculated, in a supercell of 48 atoms whose images lie 11.3 Å apart. There, at one mean-value k-point, away from Γ, VASP relaxed 22 defect structures with PBEsol, and then, with r²SCAN+rVV10, the best at each charge that the defect held. A relaxation stops, often at its first step in the second functional, once it is predicted to gain under 4 meV more in the first or 8 meV in the second, and that gain is counted. One that runs out of steps may have up to 50 meV left. The size correction (after Kumagai and Oba) uses a static permittivity of 12.5 to 14.3 by axis, from our DFT code's perturbation theory with r²SCAN. That functional gives this crystal a direct gap of only 0.22 eV, so the permittivity is a rough one, from a coarse k-mesh that avoids the points of high symmetry.", "Aligned by the mean electrostatic potential, HSE06's valence-band top lies 0.44 eV below r²SCAN+rVV10's, and its conduction-band bottom 0.11 eV above r²SCAN+rVV10's, whose gap is 0.18 eV with the supercell's settings. These values leave out spin–orbit coupling, which narrows the ground state's gap by 0.08 eV. Unless it is said below, a deep level stays put while those edges move, so its depth changes by that edge's shift.", "The level (0/−1) is shallow: no deeper state of its hole was found by a search that began in PBEsol, and a hydrogen-like model with a calculated band mass of 0.45 free-electron masses binds it by roughly 0.033 eV. The level (−1/−2) is shallow: no deeper state of its hole was found by a search that began in PBEsol, and a hydrogen-like model with a calculated band mass of 0.45 free-electron masses binds it by roughly 0.13 eV.", "At a charge of −2, its nearest S (at first 2.57 Å away) moves about 0.1 Å inwards, and its 3 nearest Te (at first 2.82 Å away) move about 0.25 Å inwards.", "At a charge of 0 it or the atoms near it can rearrange, but the best such structure that was found misses being stable by 0.41 eV where it comes nearest: one Te atom nearby moves 3.3 Å, into the empty site, and then has 1 S at 2.74 Å and 2 Te at 2.96 Å.", "These energies put the crystal 32 meV per atom above its competing phases of other formulas, so it is taken as level with them, which narrows the chemical potentials' range or fixes them.", "With the Fermi level at the valence-band top, the formation energy is 2.83 eV at a charge of +2. By these runs that charge is never stable, and in a larger cell the defect may not keep it."], "on_the_method": {"known_error": "This sort of defect wasn't checked systematically, but donors' levels deeper than 0.1 eV were 0.4 eV from measured ones on average, and anion vacancies' 0.6 eV; formation energies were 0.5 eV off for Schottky and Frenkel pairs, nearly all in halides, and a like calculation of neutral oxygen vacancies was 0.8 eV off."}}, "run_times": {"this_property": ["Our DFT code, r²SCAN single point, 2 runs (8 atoms): 8 s (45 k-points) and 16 s (180 k-points) on 4 vCPUs (AMD EPYC).", "Our DFT code, r²SCAN single point with band energies (8 atoms, 5×5×5 k-mesh, bands at 172 k-points): 20 s on 16 vCPUs (AMD EPYC).", "Our DFT code, r²SCAN single point with band energies, 2 runs (8 atoms, 5×5×5 k-mesh): 13 s (bands at 10 k-points) and 15 s (bands at 15 k-points) on 4 vCPUs (AMD EPYC).", "Our DFT code, HSE06 single point with band energies, 2 runs (8 atoms, 75 k-points): 96 s (bands at 5 k-points) and 2.2 min (bands at 3 k-points) on 16 vCPUs.", "Our DFT code, HSE06 single point (8 atoms, 75 k-points): 1.9 min on 16 vCPUs (Intel Xeon).", "Our DFT code, r²SCAN single point with band energies (8 atoms, 100 k-points, bands at 4 k-points): 23 s on 4 vCPUs (Intel Xeon 6975P-C).", "Our DFT code, r²SCAN DFPT permittivity and Born charges with their ground state (8 atoms, 45 k-points): 7.6 min on 4 vCPUs (AMD EPYC 9R45).", "Our DFT code, r²SCAN DFPT Γ-point phonons with their ground state (8 atoms, 45 k-points): 41 min on 4 vCPUs (Intel Xeon 6975P-C).", "pydefect, finite-size charge corrections, 14 runs: 2 to 3 s each on 4 vCPUs, summing to 34 s.", "Its runs, timed or not, include those on the perfect crystal, and any on an element, but not those behind its hull of competing phases."]}}